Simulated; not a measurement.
{"formula": "C6H5O7PSSn2", "space_group": "P-1", "property": "effective masses", "method": {"name": "r²SCAN+rVV10 without spin–orbit coupling or phonons, as the bare bands' conductivity masses, averaged over each edge's carriers at 300 K", "program": "The DFT code and BoltzTraP2 26.3.1"}, "notes": ["A carrier's mass is the harmonic mean over directions.", "The distance to the next band is the least at one k-point, among the states within 0.1 eV of the edge.", "Values are capped at 50 mₑ. A heavier mass is only rough, and the interpolation's noise can make it far too light.", "Coordinates of k are in the reciprocal axes of the conventional cell.", "The remaining notes are on the crystal's structure and ground state.", "The gap in r²SCAN+rVV10 is typically 20 to 30% too narrow, by our tests."], "caution": "Some of these results are doubtful; see the notes after them.", "structure": {"cell": {"a": 6.904, "b": 8.318, "c": 9.978, "alpha": 81.28, "beta": 87.04, "gamma": 75.29}, "sites": [["Sn", "2i", 0.1385, 0.1167, 0.3516], ["Sn", "2i", 0.3127, 0.3425, 0.5777], ["H", "2i", 0.0566, 0.6998, 0.4522], ["H", "2i", 0.1578, 0.8957, 0.1313], ["H", "2i", 0.2683, 0.4335, 0.9655], ["H", "2i", 0.2554, 0.0392, 0.9113], ["H", "2i", 0.3757, 0.5744, 0.7479], ["C", "2i", 0.2046, 0.6576, 0.0593], ["C", "2i", 0.2036, 0.8267, 0.0464], ["C", "2i", 0.2664, 0.5654, 0.9531], ["C", "2i", 0.2589, 0.9067, 0.9238], ["C", "2i", 0.3168, 0.8165, 0.8147], ["C", "2i", 0.3239, 0.6457, 0.831], ["P", "2i", 0.3756, 0.9223, 0.6532], ["O", "2i", 0.0586, 0.2973, 0.4867], ["O", "2i", 0.0901, 0.3476, 0.7706], ["O", "2i", 0.1461, 0.3858, 0.1981], ["O", "2i", 0.2112, 0.9316, 0.5522], ["O", "2i", 0.2428, 0.5871, 0.3222], ["O", "2i", 0.3995, 0.0917, 0.6803], ["O", "2i", 0.4218, 0.1812, 0.3972], ["S", "2i", 0.1221, 0.5612, 0.2146]], "relaxed_in": "r²SCAN+rVV10", "starting_structure": "a measured one from the Crystallography Open Database"}, "values": {"electron_mass_mₑ": 3.7, "electron_masses_by_direction_mₑ": {"at 6° from [1−10]": 2.2, "at 16° from [10−1]": 2.9, "at 15° from [111]": "over 50"}, "electron_mass_within_layers_mₑ": 2.5, "electron_density_of_states_mass_mₑ": 5.2, "effective_density_of_conduction_states_at_300_K_per_cm3": 3e+20, "conduction_bottom_at": "zone-boundary point k = (0.5, 0, 0.5)", "distance_to_the_next_conduction_band_eV": 0.12, "hole_mass_mₑ": 4.0, "hole_masses_by_direction_mₑ": {"at 10° from [1−1−1]": 2.7, "at 22° from [11−1]": 3.9, "at 17° from [101]": 8.0}, "hole_mass_within_layers_mₑ": 3.4, "hole_density_of_states_mass_mₑ": 5.2, "effective_density_of_valence_states_at_300_K_per_cm3": 3e+20, "valence_top_at": "Γ", "distance_to_the_next_valence_band_eV": 0.09}, "ground_state": {"method": "r²SCAN+rVV10", "program": "dft", "energy_above_hull_meV_per_atom": 237, "magnetic_order": "none"}, "notes_on_the_results": {"notes": ["Electrons, whose edge lies at the zone-boundary point k = (0.5, 0, 0.5): 2.23 mₑ at 6° from [1−10], 2.89 at 16° from [10−1] and 80 at 15° from [111], with a harmonic mean of 3.72. Within the layers the mass runs from 2.23 mₑ at 6° from [1−10] to 2.89 at 17° from [10−1], with a harmonic mean of 2.52. Their density-of-states mass, with all bands and valleys, is 5.23 mₑ. At the edge's own wavevector, the next band lies 0.38 eV higher. Among the states within 0.1 eV of the edge, that vertical distance falls to about 0.12 eV."], "on_the_method": {"known_error": "We have no test on bands as narrow as its electrons' and holes', whose masses depend strongly on the functional, and whose real carriers often hop as small polarons."}}, "run_times": {"this_property": ["r²SCAN+rVV10 single point with band energies, 6 runs (44 atoms, 18 k-points): from 9 s (bands at 1 k-point) to 55 s (bands at 320 k-points) on 16 vCPUs (AMD EPYC), summing to 3.9 min.", "BoltzTraP2, band interpolation and Boltzmann transport (44 atoms, 5 bands, 576 irreducible k-points): 5 s on 4 vCPUs (AMD EPYC).", "Together these used 62 vCPU-minutes."]}}